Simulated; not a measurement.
{"formula": "PuSe2Cl4", "space_group": "P-1", "property": "orbital make-up of the electronic states", "method": {"name": "r²SCAN+rVV10, with Löwdin's projections of the states", "program": "our DFT code", "known_error": "In our tests on 61 crystals, our DFT code and VASP agreed within 0.05 eV on a centre and 1 point on a share nine times in ten, but another choice of orbitals often changes a share by 10 to 60% of itself, and typically moves a centre by 0.1 eV, or by 0.3 for an early metal's d and 0.7 for a metal's p."}, "notes": ["Our DFT code projects the states on free atoms' orbitals, made orthogonal by Löwdin's method, and our own script averages over energy, so counts and shares are approximate.", "A shell's centre is the mean energy of the middle 80% of its filled states, over all its element's atoms, and its marks are the means around their 10% and 90% points. Its count includes its share of the bonds, so a formally empty shell has one too.", "Energies are from the Fermi level, and states are counted down to −12 eV, or −17 for Pu 6d, Se 4p and Cl 3p. A shell may have gaps between its marks, so its centre is a mean and needn't be a level. Weight in a distant band can pull a mark far out, and the centre too.", "In reality the 5f states of Pu are much changed by spin–orbit coupling and by correlation, which are left out, so their figures are only a rough guide.", "Densities of states are of both spins, and are converged to about 5%, except beside narrow peaks and in dips. Those at the Fermi level are averaged over about 0.1 eV, so beside a steep edge they take in its tail.", "The rest of the states lies in shells that aren't named, such as most elements' outer s, or in no orbital, as between the atoms. Most metals' empty p shells aren't projected on, so their neighbours' counts and shares take in part of that weight.", "The d shell of Pu is wide enough to take in part of the neighbours' states, so its weight in the filled states and at the Fermi level can be too high.", "These states are calculated without spin–orbit coupling, which would split Se 4p.", "The remaining notes are on the crystal's structure and ground state.", "A partly filled 5f shell has several states in r²SCAN, and a calculation can end in one that is up to 0.1 eV per atom above the lowest, with another gap and another ranking of the magnetic orders.", "r²SCAN+rVV10 can give a metal moments that are too large, or that the real one lacks, and can choose the wrong order."], "caution": "The crystal's structure or ground state is in some doubt; see the notes after the results.", "structure": {"cell": {"a": 3.923, "b": 6.928, "c": 8.039, "alpha": 86.14, "beta": 77.74, "gamma": 90.96}, "sites": [["Pu", "1a", 0, 0, 0], ["Se", "2i", 0.2571, 0.4043, 0.4858], ["Cl", "2i", 0.1735, 0.9141, 0.6897], ["Cl", "2i", 0.4613, 0.7402, 0.0708]], "relaxed_in": "r²SCAN+rVV10", "starting_structure": "a calculated one from the Alexandria database"}, "values": {"filled_shells": {"Pu 6d": {"electrons_per_atom": 2.0, "centre_eV": null, "lower_mark_eV": null, "upper_mark_eV": -2.7}, "Pu 5f": {"electrons_per_atom": 4.9, "centre_eV": -1.61, "lower_mark_eV": -3.2, "upper_mark_eV": -0.7}, "Se 4p": {"electrons_per_atom": 3.9, "centre_eV": -3.29, "lower_mark_eV": null, "upper_mark_eV": -0.7}, "Cl 3p": {"electrons_per_atom": 5.3, "centre_eV": -3.16, "lower_mark_eV": -4.4, "upper_mark_eV": -1.9}}, "states_at_the_fermi_level_per_eV_per_atom": 0.81, "mean_states_per_eV_per_atom_in_ranges_from_the_fermi_level": {"−1.5 to 0 eV": 0.54, "−0.3 to 0 eV": 0.36, "0 to 0.3 eV": 0.52, "0 to 1.5 eV": 0.39}, "shares_at_the_fermi_level_percent": {"Pu 5f": 67, "Se 4p": 25, "Cl 3p": 5, "Pu 6d": 1, "the rest": 2}, "states_at_the_fermi_level_per_eV_per_atom_of_its_element": {"Pu 6d": 0.034, "Pu 5f": 3.77, "Se 4p": 0.72, "Cl 3p": 0.072}}, "ground_state": {"method": "r²SCAN+rVV10", "program": "our DFT code", "energy_above_hull_meV_per_atom": 135, "magnetic_order": "ferromagnetic", "kind_of_order_is_decided_in_this_method": false}, "notes_on_the_results": {"notes": ["Part of Pu 6d lies far down, among the s bands, which pull its lower mark down to −15.6 eV, and can pull its centre too, which comes out at −6.35 eV, so neither is given as a value.", "Part of Se 4p lies far down, among the s bands, which pull its lower mark down to −7.4 eV, so that isn't given as a value.", "Within 1.5 eV of the Fermi level the density of states, per eV and atom and averaged over about 0.1 eV, is highest (1.15) at −1.20 eV. It stays above half of that from −1.53 to −0.93 eV, which reaches beyond those 1.5 eV. Within 1.5 eV of the Fermi level it is lowest (0.054) at +1.20 eV.", "The remaining notes are on the crystal's structure and ground state.", "Started from a learned potential's guess instead, DFT relaxes the crystal into another form, with space group P-1 and 28.61 Å³ per atom, which is 25 meV per atom lower, and which the energy above the hull doesn't count.", "The ground state's moments on plutonium are the spins alone, without the orbital moments that spin–orbit coupling brings. The real moments on plutonium, and their order, may be quite different, or they may vanish.", "The magnetic order is undecided, since the lowest states are too close to rank with confidence.", "r²SCAN puts the filled 5f levels of plutonium too high and the empty ones too low, which can close a gap, and then makes its magnetic order unreliable. Such salts are usually insulators, so the real crystal may well have a gap."]}, "run_times": {"this_property": ["Our DFT code, r²SCAN+rVV10 single point with density of states, 2 runs (7 atoms, 1,530-point k-mesh for the density of states, spin-polarised): 3.1 min (225 k-points) and 5.9 min (784 k-points) on 16 vCPUs (Intel Xeon)."]}}